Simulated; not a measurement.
{"formula": "MgNiF6", "space_group": "R-3m", "property": "spin–orbit splittings at the band edges", "method": {"name": "r²SCAN with spin–orbit coupling", "program": "dft", "known_error": "In our tests on 11 semiconductors with no atom heavier than tellurium, r²SCAN's split-off energies were typically 5% under the measured ones (in Carrier and Wei, arXiv:cond-mat/0403409), while its gaps are usually too narrow, and its spin splittings have had only one test against measurement (Sakano et al., arXiv:1205.3005)."}, "notes": ["The bands, and so the gap, were made self-consistent with spin–orbit coupling, with no atom moved.", "The crystal has an inversion, which with time reversal keeps every level twofold, so no band's spins are split.", "Coordinates of k are in the reciprocal axes of the conventional cell.", "The remaining notes are on the crystal's structure and ground state.", "In a compound of low-spin Fe, Co or Ni without moments, the gap in r²SCAN+U+rVV10 can be too wide as well as too narrow."], "caution": "The crystal's structure or ground state is in some doubt; see the notes after the results.", "values": {"r²SCAN_gap_without_the_coupling_eV": 2.37, "r²SCAN_gap_with_the_coupling_eV": 2.35, "valence_top_at": "zone-boundary point k = (0, 1, 0.5)", "conduction_bottom_at": "zone-boundary point k = (0, 1, 0.5)", "valence_spin_splitting_meV": 0, "valence_spin_splitting_coefficient_α_eV_Å": 0, "conduction_spin_splitting_meV": 0, "conduction_spin_splitting_coefficient_α_eV_Å": 0}, "structure": {"cell": {"a": 8.431, "c": 5.238}, "sites": [["Mg", "3a", 0, 0, 0], ["Ni", "3b", 0, 0, 0.5], ["F", "18h", 0.0944, 0.9056, 0.7141]], "relaxed_in": "r²SCAN+U+rVV10 (U = 2.4 eV on Ni)", "starting_structure": "a guess, made by putting other elements into another crystal's structure, and relaxing or resizing it with learned potentials"}, "ground_state": {"method": "r²SCAN+U+rVV10", "program": "dft", "energy_above_hull_meV_per_atom": 149, "magnetic_order": "none"}, "notes_on_the_results": {"notes": ["Without the coupling, neither edge is a threefold level that lies clear of the other bands, so no split-off energy is given.", "The remaining notes are on the crystal's structure and ground state.", "The crystal lies 149 meV per atom above another structure of this formula, one from the Materials Project in space group R-3."]}, "run_times": {"this_property": ["r²SCAN single point, 2 runs (8 atoms): 6 s (5×5×5 k-mesh) and 12 s (7×7×7 k-mesh) on 4 vCPUs (Intel Xeon).", "r²SCAN single point with band energies, 2 runs (8 atoms, 5×5×5 k-mesh): 8 s (bands at 9 k-points) and 9 s (bands at 67 k-points) on 4 vCPUs (Intel Xeon).", "r²SCAN+SOC single point with band energies (8 atoms, 5×5×5 k-mesh, with a search for the band edges over many further k-points): 4 s on 16 vCPUs (Intel Xeon).", "Together these used 3.4 vCPU-minutes."]}}